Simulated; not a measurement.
{"formula": "Zr2MnZn6", "space_group": "P-3m1", "property": "plasma frequency and Fermi velocity", "method": {"name": "r²SCAN", "program": "The DFT code and BoltzTraP2 26.3.1", "known_error": "In our tests on 28 metals, its plasma frequencies missed the measured ones by 13% in the median and were mostly too high, most of all in the magnets Fe and FeSn, at 1.7 and 2.6 times the measured."}, "notes": ["BoltzTraP2 interpolated the bands from 1469 irreducible k-points. The sums over the Fermi surface are at 300 K, without spin–orbit coupling, averaged over magnetic domains. The plasma frequency is Drude's, unscreened. All electrons are taken to have one mean free path λ, which isn't calculated. Correlations that make electrons heavier are left out.", "These are the figures of the magnetic order that is given, and can change much with that order.", "The remaining notes are on the crystal's structure and ground state.", "r²SCAN can give a metal moments that are too large, or that the real one lacks, and can choose the wrong order."], "caution": "The crystal's structure or ground state is in some doubt; see the notes after the results.", "values": {"plasma_frequency_eV": 2.55, "rms_fermi_velocity_1e5_m_per_s": 2.84, "resistivity_times_mean_free_path_1e-16_ohm_m2": 23.5, "lowest_plasma_frequency_eV": 2.1, "highest_plasma_frequency_eV": 2.75, "resistivity_times_mean_free_path_along_best_axis_1e-16_ohm_m2": 20.8, "resistivity_times_mean_free_path_along_worst_axis_1e-16_ohm_m2": 31.7}, "structure": {"cell": {"a": 5.478, "c": 5.551}, "sites": [["Zr", "2d", "1/3", "2/3", 0.1364], ["Mn", "1a", 0, 0, 0], ["Zn", "6i", 0.1789, 0.8211, 0.6686]], "relaxed_in": "r²SCAN", "starting_structure": "a calculated one from the Alexandria database"}, "ground_state": {"method": "r²SCAN", "program": "dft", "energy_above_hull_meV_per_atom": 50, "magnetic_order": "antiferromagnetic"}, "notes_on_the_results": {"notes": ["The plasma frequency is 2.75 eV in the ab plane and 2.10 along c, with a root mean square of 2.55. On their own k-mesh, these sums have 0.50 states per eV and atom at the Fermi level.", "The resistivity times λ is 20.8 × 10⁻¹⁶ Ω m² in the ab plane and 31.7 along c, with a harmonic mean of 23.5.", "The remaining notes are on the crystal's structure and ground state.", "A non-collinear magnetic order, of which none was calculated, is likely to be lower.", "In its magnetic order, a distortion strains the crystal by up to 0.5% and shifts atoms by up to 0.01 Å, which is averaged out in the structure that is given."]}, "run_times": {"this_property": ["r²SCAN single point with band energies, 8 runs (18 atoms, 360 k-points, spin-polarised): from 42 s (bands at 82 k-points) to 2.1 min (bands at 735 k-points) on 16 vCPUs, summing to 14 min.", "BoltzTraP2, band interpolation and Boltzmann transport, 4 runs (18 atoms, 16 bands): from 4 s (82 irreducible k-points) to 11 s (1,469 irreducible k-points) on 4 vCPUs (Intel Xeon), summing to 24 s.", "Together these used 3.6 vCPU-hours."]}}